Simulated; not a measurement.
{"series": "Loss of OH from Mo(OH)Z4 as a radical, in the gas", "what_changes": "the ligand Z, which stays", "about": "These values are gathered from the members' own records, and the series may have further members that aren't given here. A pair of members is compared in the methods that have both. The methods disagree on it if two put it in opposite orders, each by more than any stated margin, and it's otherwise too close to tell if one is within that margin. Signs are counted likewise. A percentage is null where the mean size is within the margin. Agreement between methods doesn't show that they're right.", "quantities": [{"quantity": "the reaction's enthalpy at 298 K, in kJ/mol", "methods_and_checks": ["Single points, in Gaussian bases, on PBE0-D3(BJ) structures, with shared vibrational and spin–orbit terms. CCSD(T) is in a triple-zeta basis, with MP2's correction to quadruple zeta. A member may never have been made. The check that follows covers only the members that are marked as within it. On 30 measured transition metals' bond enthalpies (nearly all to F, Cl or methyl, and none of them to Zr or Hf), ωB97M-V is off by a mean of 18 kJ/mol (4.8%), and passes the marks that were set beforehand."], "members": [{"member": "MoF4(OH) (Z = F)", "ωB97M-V": 323.9, "PBE0-D3(BJ)": 323.6, "r²SCAN-D4": 354.7, "ωB97M(2)": 339.7, "CCSD(T)": 331.1}, {"member": "MoCl4(OH) (Z = Cl)", "ωB97M-V": 232.9, "PBE0-D3(BJ)": 237.2, "r²SCAN-D4": 259.9, "ωB97M(2)": 255.3, "CCSD(T)": 246.0}, {"member": "Mo(OH)5 (Z = OH, hydroxo)", "ωB97M-V": 344.1, "PBE0-D3(BJ)": 346.2, "r²SCAN-D4": 372.9, "ωB97M(2)": 362.7, "CCSD(T)": 355.9}], "agreement": {"margin": 4.0, "all methods": {"on_each_member's_sign": {"agree": 3, "disagree": 0}, "on_each_pair's_order": {"agree": 3, "disagree": 0}}, "PBE0-D3(BJ) against ωB97M-V": {"on_each_member's_sign": {"agree": 3, "disagree": 0}, "on_each_pair's_order": {"agree": 3, "disagree": 0}, "mean_difference": 2.03, "mean_absolute_difference_as_percent_of_the_mean_size": 0.7, "mean_absolute_difference_in_changes_between_members_as_percent_of_their_mean_size": 4.1}, "r²SCAN-D4 against ωB97M-V": {"on_each_member's_sign": {"agree": 3, "disagree": 0}, "on_each_pair's_order": {"agree": 3, "disagree": 0}, "mean_difference": 28.9, "mean_absolute_difference_as_percent_of_the_mean_size": 9.6, "mean_absolute_difference_in_changes_between_members_as_percent_of_their_mean_size": 3.4}, "ωB97M(2) against ωB97M-V": {"on_each_member's_sign": {"agree": 3, "disagree": 0}, "on_each_pair's_order": {"agree": 3, "disagree": 0}, "mean_difference": 18.9, "mean_absolute_difference_as_percent_of_the_mean_size": 6.3, "mean_absolute_difference_in_changes_between_members_as_percent_of_their_mean_size": 5.9}, "CCSD(T) against ωB97M-V": {"on_each_member's_sign": {"agree": 3, "disagree": 0}, "on_each_pair's_order": {"agree": 3, "disagree": 0}, "mean_difference": 10.7, "mean_absolute_difference_as_percent_of_the_mean_size": 3.6, "mean_absolute_difference_in_changes_between_members_as_percent_of_their_mean_size": 5.3}}}, {"quantity": "the length of the bond that breaks, in Å", "methods_and_checks": ["Relaxed in PBE0-D3(BJ), in the DFT code. On 33 measured gas-phase bond lengths, PBE0-D3(BJ) is off by a mean of 0.009 Å (0.5%), and passes the marks that were set beforehand."], "members": [{"member": "MoF4(OH) (Z = F)", "PBE0-D3(BJ)": 1.835}, {"member": "MoCl4(OH) (Z = Cl)", "PBE0-D3(BJ)": 1.846}, {"member": "Mo(OH)5 (Z = OH, hydroxo)", "PBE0-D3(BJ)": 1.904}]}]}